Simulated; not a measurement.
{"formula": "TiW7", "space_group": "Im-3m", "property": "pair of antisites", "of": {"defect": "Ti and W on each other's sites", "charge": 0}, "method": {"name": "r²SCAN supercell, relaxed in a fixed cell", "program": "dft", "known_error": "It wasn't checked against measurement; in seven tests a larger cell changed it by up to 0.34 eV, and may change it by more where the two atoms aren't neighbours or leave their sites."}, "notes": ["Two nearby atoms of unlike elements, from among Ti and W, were exchanged in a supercell of 64 atoms that repeats every 11.0 Å, and all atoms were relaxed in the fixed cell.", "An element's sites are numbered in the order in which the structure lists them.", "The values leave out spin–orbit coupling."], "structure": {"cell": {"a": 6.325}, "sites": [["Ti", "2a", 0, 0, 0], ["W", "6b", 0, 0.5, 0.5], ["W", "8c", 0.25, 0.25, 0.25]], "relaxed_in": "r²SCAN", "starting_structure": "an ordered model of a disordered alloy, made by putting other elements into a structure from the Materials Project or the Crystallography Open Database and relaxing it with the learned potential PET-OMat"}, "values": {"energy_to_exchange_two_nearby_atoms_eV": -0.07}, "ground_state": {"method": "r²SCAN", "program": "dft", "energy_above_hull_meV_per_atom": 7, "magnetic_order": "none"}, "notes_on_the_results": {"notes": ["The cheapest pair is Ti–W2 (2.74 Å), whose exchange takes −0.07 eV. Since that is below zero, the crystal is lower with some atoms exchanged than in this order.", "The mean distance to the atoms that were nearest to each site goes from 2.74 to 2.73 Å with W on Ti's site (7 W and 1 Ti) and from 2.74 to 2.75 Å with Ti on W2's site (7 W and 1 Ti).", "A learned potential (PET-OMat) gave DFT its first guesses, and found no other low minimum by pushing the atoms around this pair, leaving aside any in which it goes back. Also relaxed: Ti–W1 (3.16 Å), 0.12 eV higher.", "The remaining notes are on the crystal's structure and ground state.", "The crystal lies 7 meV per atom above another structure of this formula, one from OQMD in space group P4/mmm."]}, "run_times": {"this_property": ["The learned potential PET-OMat, relaxations of a supercell with an antisite pair (64 atoms, 2 defect positions): 28 s on 16 vCPUs (AMD EPYC).", "r²SCAN relaxation in a fixed cell, 3 runs (64 atoms, 3×3×3 k-mesh): from 56 s (4 steps) to 67 s (5 steps) on 16 vCPUs (AMD EPYC), summing to 3.1 min.", "r²SCAN single point, 6 runs (64 atoms): from 61 s (3×3×3 k-mesh, spin-polarised) to 3.2 min (6×6×6 k-mesh) on 16 vCPUs (AMD EPYC), summing to 11 min.", "r²SCAN single point, 2 runs (8 atoms): 7 s (6×6×6 k-mesh) and 13 s (12×12×12 k-mesh) on 4 vCPUs (AMD EPYC).", "Together these used 3.9 vCPU-hours.", "Its runs, timed or not, include those on the perfect crystal."]}}